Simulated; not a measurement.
{"formula": "CoSn4", "space_group": "P4/mmm", "property": "orbital make-up of the electronic states", "method": {"name": "r²SCAN, with Löwdin's projections of the states", "program": "our DFT code", "known_error": "In our tests on 61 crystals, our DFT code and VASP agreed within 0.05 eV on a centre and 1 point on a share nine times in ten, but another choice of orbitals often changes a share by 10 to 60% of itself, and typically moves a centre by 0.1 eV, or by 0.3 for an early metal's d and 0.7 for a metal's p."}, "notes": ["Our DFT code projects the states on free atoms' orbitals, made orthogonal by Löwdin's method, and our own script averages over energy, so counts and shares are approximate.", "A shell's centre is the mean energy of the middle 80% of its filled states, over all its element's atoms, and its marks are the means around their 10% and 90% points. Its count includes its share of the bonds, so a formally empty shell has one too.", "Energies are from the Fermi level, and states are counted down to −12 eV, or −17 for Sn 5s and Sn 5p. A shell may have gaps between its marks, so its centre is a mean and needn't be a level. Weight in a distant band can pull a mark far out, and the centre too.", "Densities of states are of both spins, and are converged to about 5%, except beside narrow peaks and in dips. Those at the Fermi level are averaged over about 0.1 eV, so beside a steep edge they take in its tail.", "The rest of the states lies in shells that aren't named, such as most elements' outer s, or in no orbital, as between the atoms. Most metals' empty p shells aren't projected on, so their neighbours' counts and shares take in part of that weight.", "These states are calculated without spin–orbit coupling, which would split Sn 5p.", "The remaining notes are on the crystal's structure and ground state.", "r²SCAN puts the magnetic metals Cr, Fe and Co too low in energy beside many of their compounds, so one that has been made can seem unstable, most of all where that element is among its competing phases. r²SCAN puts grey tin, the reference for Sn, about 0.1 eV per atom too far below white tin, the metal (against the real difference in Mehl et al., arXiv:2010.07168). So a metal's formation energy can be about 0.1 eV too high for each Sn atom, as our fit to measured intermetallics also finds, with a wide scatter. That changes its energy above the hull only where elemental Sn is a competing phase.", "r²SCAN can give a metal moments that are too large, or that the real one lacks, and can choose the wrong order."], "caution": "The crystal's structure or ground state is in some doubt; see the notes after the results.", "values": {"filled_shells": {"Co 3d": {"electrons_per_atom": 8.0, "centre_eV": -1.73, "lower_mark_eV": -3.3, "upper_mark_eV": -0.5}, "Sn 5s": {"electrons_per_atom": 1.5, "centre_eV": -7.42, "lower_mark_eV": -10.3, "upper_mark_eV": -2.8}, "Sn 5p": {"electrons_per_atom": 2.6, "centre_eV": -3.47, "lower_mark_eV": -8.3, "upper_mark_eV": -0.8}}, "states_at_the_fermi_level_per_eV_per_atom": 0.4, "mean_states_per_eV_per_atom_in_ranges_from_the_fermi_level": {"−1.5 to 0 eV": 0.79, "−0.3 to 0 eV": 0.64, "0 to 0.3 eV": 0.3, "0 to 1.5 eV": 0.47}, "shares_at_the_fermi_level_percent": {"Sn 5p": 49, "Co 3d": 35, "Sn 5s": 14, "the rest": 3}, "states_at_the_fermi_level_per_eV_per_atom_of_its_element": {"Co 3d": 0.7, "Sn 5s": 0.069, "Sn 5p": 0.24}}, "structure": {"cell": {"a": 4.381, "c": 6.04}, "sites": [["Co", "1a", 0, 0, 0], ["Sn", "4i", 0, 0.5, 0.2557]], "relaxed_in": "r²SCAN", "starting_structure": "a calculated one from the Alexandria database"}, "ground_state": {"method": "r²SCAN", "program": "our DFT code", "energy_above_hull_meV_per_atom": 90, "magnetic_order": "antiferromagnetic"}, "notes_on_the_results": {"notes": ["Within 1.5 eV of the Fermi level the density of states, per eV and atom and averaged over about 0.1 eV, is highest (1.69) at the lower end of that range. Within 1.5 eV of the Fermi level it is lowest (0.30) at +0.15 eV.", "The remaining notes are on the crystal's structure and ground state.", "The crystal's relaxation moved far from the starting structure.", "The crystal's relaxation began in space group P4/nbm with 10 atoms in the primitive cell, and ended within 0.03 Å of the higher symmetry of space group P4/mmm."]}, "run_times": {"this_property": ["Our DFT code, r²SCAN single point with density of states (20 atoms, 108 k-points, 726-point k-mesh for the density of states, spin-polarised): 65 s on 16 vCPUs (AMD EPYC)."]}}